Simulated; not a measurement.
{"step": "Ta(CH3)3Cl2* → Ta(CH3)3Cl* + Cl*", "face": "Al₃Ta(110)", "about": "Part of a network of reactions for the thermal atomic layer deposition of Al3Ta on itself. The slab was cut from the crystal at rev-vdW-DF2's lattice (a = 3.846, c = 8.550 Å), and is 8.1 Å thick, with its lowest 57% of atoms held and Al outermost. In rev-vdW-DF2 it had the lowest surface energy of 23 endings of 9 low-index faces that aren't polar, each in its smallest cell, at chemical potentials midway between those of the film's equilibria with its two neighbouring solids. In rev-vdW-DF2's tests of this slab with Cl, CO and an adatom, a finer k-mesh than the energies' moved an energy of adsorption by up to 0.01 eV (0.7%), a wider cell (where the site was the same) by 0.01 eV (0.6%), and more held layers by 0.04 eV (2.3%), where the percentages are of those energies' mean size.", "method": "Plane-wave PAW DFT in our DFT code. rev-vdW-DF2 made the structures and vibrations, from starts that learned potentials proposed, and r²SCAN+rVV10, optB88-vdW and RPBE are single points on those structures. optB88-vdW is close kin to rev-vdW-DF2, so their agreement shows little, and RPBE has no dispersion, so it binds large fragments too weakly. A star marks what is adsorbed. Each fragment is alone in its cell on a clean face, where a film that grows is crowded and rough. Energies are electronic, with no zero-point energy unless they say so. The slab is Al66Ta18, with its lowest 48 atoms held, in a cell of 1.40 nm² by 27.5 Å, with a dipole correction. Its k-mesh is 2×2 shifted for structures and 3×3 for energies, which are extrapolated from a Gaussian smearing of 0.2 eV. Each energy had a search for lower electronic states. rev-vdW-DF2's also tested for a magnet, and the other methods have spin only where it found one. Wavenumbers are with the slab held still, so by the reduced mass the stretch of a bond to one of its atoms is too low, by up to about half where that atom is much the lighter. Reactants and products are each at their lowest found, and apart, from runs that aren't among those timed here. For a metal complex that any cycle doses, a whole silane, H2, O2, O3 and N2O, that is only among the forms in which it lands from the gas. Free molecules and solids were relaxed in rev-vdW-DF2 too, in cells and meshes of their own, and each method has one cutoff for them and the slab. Atoms count as bonded within 1.22 times the sum of their covalent radii plus 0.1 Å, and hollows of different stacking aren't told apart.", "search": "The learned potential PET-MAD began 18 scans and 40 guesses with the bonds half made, and refined the lowest, which it also tried at 24 other places. Another learned potential climbed from 32 copies of the lowest tops. DFT tried 3 of the lowest paths, and a lower one may exist. Moves between sites and conformers are taken to be faster than the step. One calculator jumped between all these structures, which is the likely cause of any warning on its trajectory's energy.", "known_errors": ["Against 15 barriers of small molecules on Ru, Rh, Ir and NiAl, derived from measurements (three are those of functionals that match molecular beams, one of them RPBE), the mean absolute error was 0.41 eV (46% of the mean size) in rev-vdW-DF2, 0.50 (55%) in r²SCAN+rVV10, 0.35 (39%) in optB88-vdW and 0.16 (18%) in RPBE. On average rev-vdW-DF2 put the 7 from the gas 0.56 eV (77%) too low, the 5 splittings on the surface 0.29 eV (31%) too low and the 3 recombinations 0.28 eV (22%) too high. In rev-vdW-DF2, 29 differences between them of over 0.2 eV (0.87 on average) were 58% off, and 86% had the right sign. So rev-vdW-DF2 missed our pass mark (0.2 eV and 25%, with differences under 50% off and 85% right in sign). RPBE met it. Trends between faces are barely tested. No measured case had a halogen, a precursor or a large ligand, or was on Mo or a silicide.", "In all 26 whole reactions that were checked against tabulated enthalpies (of metal halides, carbonyls and RuO₄), all four methods put the way from the gaseous precursor to the film too far uphill, by a mean 1.6 to 1.9 eV a molecule (47% to 57% of the mean size). Their spread doesn't show this error, and how it's shared among the steps is unknown.", "A random 162 steps were searched again on PET-MAD alone, about three times as hard and from another seed. In rev-vdW-DF2 its top was over 0.1 eV lower (about 14% of a typical barrier) in 24, and that much higher in 11. Only 10 of the lower ones were converged saddles that lead to the products, and those were at most 0.5 eV lower.", "As a test of the program alone, VASP made r²SCAN+rVV10 single points on the same structures for 1099 steps of smaller fragments without spin. Its barriers differed from our DFT code's by a mean 0.004 eV (0.6% of their mean size), and by at most 0.03."], "outcome": "The top is a saddle that was converged on DFT's forces, with a negative curvature along its mode. DFT relaxations from its two sides gave the structures before and after it. Those could stop at 0.05 eV/Å, so either may be a shelf and no true minimum.", "top_above_the_reactants_eV": {"rev-vdW-DF2": 0.26, "r²SCAN+rVV10": 0.36, "optB88-vdW": 0.23, "RPBE": 0.6, "range": "0.37 eV, 102% of their mean size (0.13 eV without RPBE)"}, "top_above_the_free_molecule_eV": {"rev-vdW-DF2": -0.31, "r²SCAN+rVV10": -0.21, "optB88-vdW": -0.43, "RPBE": 0.79, "range": "1.22 eV, 280% of their mean size (0.22 eV without RPBE)", "signs": "differ, but only by RPBE's"}, "reaction_energy_eV": {"rev-vdW-DF2": -1.81, "r²SCAN+rVV10": -1.84, "optB88-vdW": -1.64, "RPBE": -1.04, "range": "0.80 eV, 51% of their mean size (0.20 eV without RPBE)", "signs": "agree"}, "rates": {"about": "By transition-state theory, at kT/h over the highest in free energy of the top and the two sides, with no tunnelling, diffusion or count of equivalent paths. Where two fragments meet, a constant is per site, and is to be multiplied by both coverages. The adsorbate's atoms vibrate harmonically on a rigid slab, with imaginary modes and those under 50 cm⁻¹ raised to that, which understates the entropy of what is loosely bound.", "°C": [200, 300, 400], "forward": {"rev-vdW-DF2_zero_point_change_to_the_top_eV": -0.03, "rev-vdW-DF2_prefactor_over_the_top_at_300_°C_per_s": "5.5e+11", "log10_rate_constant_per_s": {"rev-vdW-DF2": [9.2, 9.7, 10.0], "r²SCAN+rVV10": [8.2, 8.8, 9.3], "optB88-vdW": [9.5, 9.9, 10.2], "RPBE": [5.6, 6.7, 7.4], "range": [3.9, 3.2, 2.8], "range_without_RPBE": [1.3, 1.1, 0.9]}}, "backward": {"rev-vdW-DF2_zero_point_change_to_the_top_eV": -0.05, "rev-vdW-DF2_prefactor_over_the_top_at_300_°C_per_s": "1.9e+14", "log10_rate_constant_per_s": {"rev-vdW-DF2": [-7.4, -3.5, -0.8], "r²SCAN+rVV10": [-8.6, -4.6, -1.7], "optB88-vdW": [-5.2, -1.8, 0.7], "RPBE": [-2.8, 0.3, 2.4], "range": [5.8, 4.9, 4.1], "range_without_RPBE": [3.4, 2.8, 2.4]}}, "from_the_gas": {"about": "Of an ideal gas that is trapped at every collision, and then either leaves or takes this step, on 15 sites a nm².", "collisions_per_site_and_s_at_10_Pa": [4700.0, 4300.0, 3900.0], "log10_chance_per_collision": {"rev-vdW-DF2": [-2.0, -2.4, -2.7], "r²SCAN+rVV10": [-3.0, -3.3, -3.5], "optB88-vdW": [-0.7, -1.3, -1.8], "RPBE": [-13.7, -12.1, -10.9], "range": [13.0, 10.8, 9.1], "range_without_RPBE": [2.3, 2.0, 1.7]}}}, "in_rev-vdW-DF2": {"apart": {"Ta(CH3)3Cl2*": "Cl to 1 Al", "Ta(CH3)3Cl*": "Ta to 4 Al and 1 Ta; C to 1 Al (×3); Cl to 1 Al", "Cl*": "Cl to 2 Al"}, "along_the_path": {"before": {"eV_against_the_top_on_the_structures_mesh": -0.28, "parting_Ta1–Cl15_Å": 2.41, "bonded": "Cl to 1 Al"}, "top": {"eV_against_the_top_on_the_structures_mesh": 0.0, "parting_Ta1–Cl15_Å": 3.3, "bonded": "Ta to 1 Al; Cl to 1 Al"}, "after": {"eV_against_the_top_on_the_structures_mesh": -0.18, "parting_Ta1–Cl15_Å": 5.11, "bonded": "Ta to 2 Al; Cl to 2 Al"}}, "at_the_top": {"bonds_to_the_slab_Å": {"Ta1–Al(s)": [2.95], "Cl15–Al(s)": [2.24]}, "own_bonds_Å": {"Ta1–C2": 2.14, "Ta1–C6": 2.16, "Ta1–C10": 2.14, "Ta1–Cl14": 2.29}, "bader_charge_e": -0.84, "bader_charges_e": {"Ta1": 1.89, "C2": -0.48, "C6": -0.46, "C10": -0.45, "Cl14": -0.58, "Cl15": -0.82}, "work_function_eV": {"clean": 4.01, "with_it": 4.17}, "largest_move_of_a_slab_atom_Å": 0.22, "wavenumbers_cm-1": "56i 26 30 44 52 69 86 96 105 134 154 169 183 195 226 239 259 361 430 458 479 505 543 554 579 582 694 1115 1122 1148 1338 1346 1357 1358 1363 1374 2847 2854 2901 2908 2913 2979 3022 3029 3030", "structure_Å": "Ta1 0.00 0.00 3.10; C2 0.77 1.95 2.67; H3 -0.06 2.46 2.15; H4 1.71 2.15 2.14; H5 0.84 2.39 3.69; C6 0.26 -2.11 2.70; H7 0.03 -2.58 3.67; H8 1.24 -2.45 2.35; H9 -0.51 -2.45 1.98; C10 1.01 -0.29 4.97; H11 1.98 -0.80 4.93; H12 1.14 0.70 5.45; H13 0.32 -0.88 5.60; Cl14 -2.25 0.27 3.42; Cl15 3.22 -0.27 2.45; Al(s) 0.43 -0.11 0.18; Al(s) 3.16 -0.12 0.22"}}, "notes": ["Ta(CH3)3Cl2* is taken as it lands from the gas, with no full bond from its Ta to the slab. A form with one may be much lower, and may be the one in which it lands on another face.", "In RPBE the reactant lies above the free molecule at this structure, so that method's rates here mean little."], "run_times": ["a search for a fragment's poses with the learned potential PET-MAD (99 atoms): 643 s on 16 vCPUs (AMD EPYC).", "a search for a step's saddles with the learned potential PET-MAD (99 atoms): 2,083 s on 16 vCPUs (AMD EPYC).", "rev-vdW-DF2 search for a saddle and its ends in our DFT code, with the learned potential PET-MAD choosing the steps, 2 runs (99 atoms): 826 to 1,289 s each on 16 vCPUs (AMD EPYC).", "rev-vdW-DF2 relaxation of a slab in our DFT code (84 atoms): 35 s on 16 vCPUs (AMD EPYC).", "rev-vdW-DF2 single point on a slab in our DFT code, with a search for lower electronic states, 3 runs (84 to 99 atoms): 17 to 578 s each on 16 vCPUs (AMD EPYC, Intel Xeon).", "r²SCAN+rVV10 single point on a slab in our DFT code, with a search for lower electronic states, 2 runs (84 to 99 atoms): 101 to 653 s each on 16 vCPUs (AMD EPYC, Intel Xeon).", "optB88-vdW single point on a slab in our DFT code, with a search for lower electronic states, 2 runs (84 to 99 atoms): 38 to 101 s each on 16 vCPUs (AMD EPYC, Intel Xeon).", "RPBE single point on a slab in our DFT code, with a search for lower electronic states, 2 runs (84 to 99 atoms): 43 to 69 s each on 16 vCPUs (AMD EPYC, Intel Xeon).", "searches for saddles and their ends with a learned potential, and not DFT (99 atoms): 29 s on one shared H100.", "rev-vdW-DF2 force constants of an adsorbate by finite differences in our DFT code, 3 runs (99 atoms): 506 to 763 s each on 16 vCPUs (AMD EPYC, Intel Xeon)."]}